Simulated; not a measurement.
{"formula": "Ca2La", "space_group": "Cmcm", "property": "orbital make-up of the electronic states", "method": {"name": "r²SCAN, with Löwdin's projections of the states", "program": "our DFT code", "known_error": "In our tests on 61 crystals, our DFT code and VASP agreed within 0.05 eV on a centre and 1 point on a share nine times in ten, but another choice of orbitals often changes a share by 10 to 60% of itself, and typically moves a centre by 0.1 eV, or by 0.3 for an early metal's d and 0.7 for a metal's p."}, "notes": ["Our DFT code projects the states on free atoms' orbitals, made orthogonal by Löwdin's method, and our own script averages over energy, so counts and shares are approximate.", "A shell's centre is the mean energy of the middle 80% of its filled states, over all its element's atoms, and its marks are the means around their 10% and 90% points. Its count includes its share of the bonds, so a formally empty shell has one too.", "Energies are from the Fermi level, and states are counted down to −12 eV, or −17 for La 5d. A shell may have gaps between its marks, so its centre is a mean and needn't be a level. Weight in a distant band can pull a mark far out, and the centre too.", "Densities of states are of both spins, and are converged to about 5%, except beside narrow peaks and in dips. Those at the Fermi level are averaged over about 0.1 eV, so beside a steep edge they take in its tail.", "The rest of the states lies in shells that aren't named, such as most elements' outer s, or in no orbital, as between the atoms. Most metals' empty p shells aren't projected on, so their neighbours' counts and shares take in part of that weight.", "The empty d shell of Ca is projected on for the shares, and not for the counts.", "The d shells of Ca and La are wide enough to take in part of the neighbours' states, so their weight in the filled states and at the Fermi level can be too high.", "The f shell of La is empty in the free atom, so its count is mixed in from other states, and its weight in the filled states and at the Fermi level depends much on the projection.", "The remaining notes are on the crystal's structure and ground state.", "r²SCAN can give a metal moments that are too large, or that the real one lacks, and can choose the wrong order."], "structure": {"cell": {"a": 3.821, "b": 20.691, "c": 6.266}, "sites": [["Ca", "4c", 0, 0.0563, 0.25], ["Ca", "4c", 0, 0.3867, 0.25], ["La", "4c", 0, 0.7245, 0.25]], "relaxed_in": "r²SCAN", "starting_structure": "a calculated one from the Alexandria database"}, "values": {"filled_shells": {"La 5d": {"electrons_per_atom": 2.6, "centre_eV": -0.89, "lower_mark_eV": -1.7, "upper_mark_eV": -0.3}, "La 4f": {"electrons_per_atom": 0.1, "centre_eV": -0.62, "lower_mark_eV": -1.4, "upper_mark_eV": -0.1}}, "states_at_the_fermi_level_per_eV_per_atom": 0.78, "mean_states_per_eV_per_atom_in_ranges_from_the_fermi_level": {"−1.5 to 0 eV": 1.02, "−0.3 to 0 eV": 0.75, "0 to 0.3 eV": 1.11, "0 to 1.5 eV": 1.69}, "shares_at_the_fermi_level_percent": {"La 5d": 42, "Ca 3d": 36, "La 4f": 4, "the rest": 18}, "states_at_the_fermi_level_per_eV_per_atom_of_its_element": {"Ca 3d": 0.42, "La 5d": 0.99, "La 4f": 0.087}}, "ground_state": {"method": "r²SCAN", "program": "our DFT code", "energy_above_hull_meV_per_atom": 16, "magnetic_order": "ferromagnetic"}, "notes_on_the_results": {"notes": ["Within 1.5 eV of the Fermi level the density of states, per eV and atom and averaged over about 0.1 eV, is highest (3.36) at the upper end of that range. Within 1.5 eV of the Fermi level it is lowest (0.69) at −0.10 eV."]}, "run_times": {"this_property": ["Our DFT code, r²SCAN single point with density of states, 2 runs (6 atoms, 600 k-points, 3,564-point k-mesh for the density of states, spin-polarised): 2.2 to 2.3 min each on 16 vCPUs (AMD EPYC).", "Of these, the runs added for the analysis of the shells (methods run: r²SCAN) used 37 vCPU-minutes.", "Of these, the runs added for the analysis of the Fermi level (methods run: r²SCAN) used 36 vCPU-minutes.", "A calculation may also rest on runs that weren't added for it."]}}